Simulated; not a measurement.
{"title": "Infrared bands before and after a step. Later ligand exchange, on hydroxylated monoclinic HfO₂(-111), with 2.3 terminal OH and 2.3 bridging OH per nm²: first MoO₂Cl₂ binds at O–H and loses Cl as HCl; and in this step the grafted group loses Cl as HCl to another O–H", "sort": "later ligand exchange", "process": "Steps of this sort occur in a precursor's half-cycle of atomic layer deposition. These molecules and this surface are one of many combinations that were calculated for comparison, and need not be a working process.", "equation": "O–H* + O–MoO₂Cl* → (O)₂MoO₂* + HCl", "notation": "A star marks what is bound to the surface. The atoms before a grafted atom count the surface's hydrogens that its ligands have taken, and it may be bonded to more.", "surface": "hydroxylated monoclinic HfO₂(-111), with 2.3 terminal OH and 2.3 bridging OH per nm², carrying the product of O–H* + MoO₂Cl₂ → O–MoO₂Cl* + HCl. Its Mo atom is bonded to two O of the face's own", "molecules": ["MoO₂Cl₂, dichlorodioxomolybdenum", "HCl, hydrogen chloride"], "series": [{"series": "on several surfaces: first MoO₂Cl₂ binds at X–H and loses Cl as HCl; and in this step the grafted group loses Cl as HCl to another X–H", "what_changes": "the surface", "here": "hydroxylated monoclinic HfO₂(-111), with 2.3 terminal OH and 2.3 bridging OH per nm²"}, {"series": "on hydroxylated monoclinic HfO₂(-111), with 2.3 terminal OH and 2.3 bridging OH per nm²: MoO₂Cl₂ loses one Cl after another, the first as it arrives from the gas", "what_changes": "the number of ligands already lost", "here": 1}], "method": {"structures": "The slab was cut from the bulk crystal, with 3 trilayers, of which the lowest is held. Water was split on it, at places that were sought with the learned potential PET-MAD and ranked in r²SCAN+rVV10. Its back has the same ending, which is held too. The cell has r²SCAN+rVV10's own lattice constants. A terminal OH can lean over to bridge two Hf at almost no change of energy, so an adsorbate can move it. On the like face of ZrO₂ every OH is bridging. A learned potential (or in a few steps a rule) proposed the step's product, and r²SCAN+rVV10 in our DFT code relaxed it and the surface before the step. Lower forms may exist. The periodic cell is 11.87 by 12.09 Å at 114°, with about 10 Å of vacuum along z. For this record each method relaxed all but the 45 held atoms again, in that same cell, by our quasi-Newton optimiser on VASP's forces, to 0.015 eV/Å unless a doubt says otherwise.", "dft": "Plane-wave PAW DFT in VASP 6.6.1, with a cutoff of 520 eV, the Γ point alone, Gaussian smearing of 0.01 eV, a dipole correction, and no spin unless a note says so. A value is r²SCAN+rVV10's unless it names another method.", "vibrations": "Each method's force constants are from central differences of its forces, at ±0.03 Å, or ±0.015 Å for an H on C, N, O, F or another H. Only the atoms whose positions are listed move: the added and the reacting groups, some other groups whose bond to H the step stretches, shortens or turns, and some of the atoms that hold them. The others are held in place, and atoms that a translation of the slab relates share their constants.", "bands": "A band gathers nearby modes with one assignment, and gives their summed intensity and their mean wavenumber, weighted by the intensities of r²SCAN+rVV10's modes. Another method's modes, and those with every moving H replaced by D, are matched by overlap, and left out where that is poor. Modes under 300 cm⁻¹ aren't given, nor the slab's own, nor most that are dark because like groups move out of phase. A band's coupling is the kinetic energy that the held neighbours would have as free masses, as a share of its own. It's stated from 4%, where the band is less sure, and the band is left out from 8%, or from 30% for a ligand's own motion. Some that are given still lie among the slab's own phonons, and would mix with them.", "assignments": "Our code makes the assignments, by each bond's share of the potential energy and the bends' kinetic energies. Shares are rough for bends, and for bonds in a ring or a bridge, so a name with a share under half is unsure too. “On” lists a group's bonded neighbours, and a dash says nothing of a bond's order. Symmetric and antisymmetric compare a bridge's bonds to like atoms, and otherwise the like bonds of the atom that is named first. A skeletal bend changes the directions of the named atom's bonds to heavy atoms. Its share is scaled down above 1100 cm⁻¹, where such motion is mostly recoil. A group is called hydrogen-bonded if its H points towards a C, N, O or F within 2.2 Å, and weakly so within 2.6 Å. Those limits are 2.3 and 2.9 Å for a heavier chalcogen or halogen, and 1.8 and 2.05 Å for a hydride. A force constant is the Cartesian one between the bond's two atoms, along the bond, and not a valence one.", "intensities": "An intensity is the usual double-harmonic one, per mole of cells, for only the named directions of the field. The normal one is from the slope of the whole cell's dipole, so it includes the slab's screening, and is that for a field in the vacuum. That slope is found from the forces in fields of ±0.1 V/Å in PBEsol, and otherwise from the displacements. The in-plane one sums both directions, from PBEsol's Born charges by perturbation theory, with no dipole correction. These are rough on so few k-points, and what their sum misses zero by is taken off the slab's own heavy atoms.", "anharmonicity": "“With anharmonicity” is an estimate for stretches of H, which takes each bond as a Morse oscillator whose exponent is from DFT's forces at ±0.06 Å, with one exponent for all of a carbon's H. It's rough for hydrogen-bonded groups."}, "known_errors": ["Against 27 measured bands of groups on oxides and nitrides, mostly as powders or films, r²SCAN+rVV10's wavenumbers (with anharmonicity for stretches of H, and otherwise harmonic) are a median 1.5% off, or 27 cm⁻¹, with 11 too high. 25 are within 6%, and the worst is 9% off. Of 24 differences of 20 cm⁻¹ or more between like bands, 19 have the right sign, and their median error is 60%. 2 more measured bands couldn't be matched with a calculated one. 1 hadn't finished, and couldn't turn the verdict. That missed our marks, which were a median of 2.5%, nine in ten within 6%, four signs in five, and differences to 50%.", "Intensities weren't checked on surfaces. In 21 measured bands of 8 small gases, r²SCAN+rVV10's are a median 18% off, and lie between 0.7 and 1.6 times the measured ones, which are themselves unsure by 10 to 20%.", "The former's intensities of over 10 km/mol changed by a median of under 1% (at most 87%).", "The former's intensities of over 10 km/mol changed by a median 3% (at most 25%).", "Wavenumbers are unscaled, and are for this one structure at rest, with its periodic images moving in phase. Overtones, Fermi resonances, line widths, temperature, other conformers and sites, and coupling to groups that are held are all left out."], "doubts": ["Some of these results are doubtful; see the notes after them."], "before_the_step": {"moving_atoms": "Hf₄MoH₃O₈Cl", "modes_given": "18 of 51", "bands": [{"assignment": "O–H stretch of OH on Hf", "at": "O122", "modes": 1, "harmonic_per_cm": {"r²SCAN+rVV10": 3814, "rev-vdW-DF2": 3687, "PBEsol": 3707}, "with_anharmonicity_per_cm": 3628, "harmonic_with_D_per_cm": 2776, "bond_Å": {"r²SCAN+rVV10": 0.961, "rev-vdW-DF2": 0.972, "PBEsol": 0.972}, "force_constant_eV_per_Å2": 49.8}, {"assignment": "O–H stretch of hydrogen-bonded OH on two Hf", "at": "O115", "modes": 1, "harmonic_per_cm": {"r²SCAN+rVV10": 3670, "rev-vdW-DF2": 3524, "PBEsol": 3496}, "with_anharmonicity_per_cm": 3468, "harmonic_with_D_per_cm": 2671, "bond_Å": {"r²SCAN+rVV10": 0.969, "rev-vdW-DF2": 0.981, "PBEsol": 0.983}, "force_constant_eV_per_Å2": 46.0, "hydrogen_bond": "2.10 Å from H to O"}, {"assignment": "O–H stretch of hydrogen-bonded OH on two Hf", "at": "O116", "modes": 1, "harmonic_per_cm": {"r²SCAN+rVV10": 3250, "rev-vdW-DF2": 3066, "PBEsol": 2799}, "with_anharmonicity_per_cm": 2976, "harmonic_with_D_per_cm": 2369, "bond_Å": {"r²SCAN+rVV10": 0.99, "rev-vdW-DF2": 1.005, "PBEsol": 1.022}, "force_constant_eV_per_Å2": 36.7, "hydrogen_bond": "1.78 Å from H to O"}, {"assignment": "bend of OH on two Hf", "at": "O116", "modes": 1, "harmonic_per_cm": {"r²SCAN+rVV10": 1036, "rev-vdW-DF2": 1036, "PBEsol": 1110}, "harmonic_with_D_per_cm": 753, "normal_intensity_km_per_mol": {"r²SCAN+rVV10": 0.5, "rev-vdW-DF2": 0.2, "PBEsol": 0.0}}, {"assignment": "bend of OH on two Hf", "at": "O115", "modes": 1, "harmonic_per_cm": {"r²SCAN+rVV10": 882, "rev-vdW-DF2": 872, "PBEsol": 887}, "harmonic_with_D_per_cm": 647}, {"assignment": "symmetric Mo–O stretch of O on Hf and Mo", "at": "O127", "modes": 1, "harmonic_per_cm": {"r²SCAN+rVV10": 877, "rev-vdW-DF2": 850, "PBEsol": 863}, "harmonic_with_D_per_cm": 877, "bond_Å": {"r²SCAN+rVV10": 1.762, "rev-vdW-DF2": 1.77, "PBEsol": 1.763}, "force_constant_eV_per_Å2": 33.3}, {"assignment": "bend of OH on two Hf", "at": "O116", "share_percent": 64, "mixed_with": "antisymmetric Mo–O stretch of O on Hf and Mo (19%)", "modes": 1, "harmonic_per_cm": {"r²SCAN+rVV10": 843, "rev-vdW-DF2": 856, "PBEsol": 948}, "harmonic_with_D_per_cm": 617}, {"assignment": "antisymmetric Mo–O stretch of O on Hf and Mo", "at": "O121 O127 O128", "modes": 2, "harmonic_per_cm": {"r²SCAN+rVV10": 819, "rev-vdW-DF2": 799, "PBEsol": 808}, "range_per_cm": [811, 832], "by_field_per_cm": {"normal": 832, "in_plane": 819}, "harmonic_with_D_per_cm": 824, "bond_Å": {"r²SCAN+rVV10": 1.774, "rev-vdW-DF2": 1.784, "PBEsol": 1.777}, "force_constant_eV_per_Å2": 31.4}, {"assignment": "bend of OH on Hf", "at": "O122", "share_percent": 76, "modes": 1, "harmonic_per_cm": {"r²SCAN+rVV10": 674, "rev-vdW-DF2": 671, "PBEsol": 680}}, {"assignment": "bend of OH on two Hf", "at": "O115", "share_percent": 67, "coupling_percent": 5, "modes": 1, "harmonic_per_cm": {"r²SCAN+rVV10": 593, "rev-vdW-DF2": 596, "PBEsol": 619}, "harmonic_with_D_per_cm": 444}, {"assignment": "Hf–O stretch of OH on Hf", "at": "O122", "modes": 1, "harmonic_per_cm": {"r²SCAN+rVV10": 543, "rev-vdW-DF2": 524, "PBEsol": 516}, "harmonic_with_D_per_cm": 546, "bond_Å": {"r²SCAN+rVV10": 2.029, "rev-vdW-DF2": 2.044, "PBEsol": 2.043}, "force_constant_eV_per_Å2": 13.1}, {"assignment": "Hf–O stretch of O on three Hf and Mo", "at": "O109", "share_percent": 36, "mixed_with": "Hf–O stretch of O on Hf and Mo (23%); Mo–O stretch of O on three Hf and Mo (22%)", "coupling_percent": 6, "modes": 1, "harmonic_per_cm": {"r²SCAN+rVV10": 540, "rev-vdW-DF2": 522, "PBEsol": 525}, "harmonic_with_D_per_cm": 540, "normal_intensity_km_per_mol": {"r²SCAN+rVV10": 0.7, "rev-vdW-DF2": 0.5, "PBEsol": 0.4}, "bond_Å": {"r²SCAN+rVV10": 2.17, "rev-vdW-DF2": 2.169, "PBEsol": 2.169}, "force_constant_eV_per_Å2": 3.7}, {"assignment": "torsion of OH on Hf", "at": "O122", "share_percent": 72, "modes": 1, "harmonic_per_cm": {"r²SCAN+rVV10": 521, "rev-vdW-DF2": 513, "PBEsol": 528}, "harmonic_with_D_per_cm": 387}, {"assignment": "Hf–O stretch of O on Hf and Mo", "at": "O121", "share_percent": 41, "mixed_with": "antisymmetric Hf–O stretch of O on three Hf and Mo (26%); Mo–O stretch of O on three Hf and Mo (19%)", "modes": 1, "harmonic_per_cm": {"r²SCAN+rVV10": 509, "rev-vdW-DF2": 490, "PBEsol": 493}, "harmonic_with_D_per_cm": 511, "bond_Å": {"r²SCAN+rVV10": 2.198, "rev-vdW-DF2": 2.214, "PBEsol": 2.196}, "force_constant_eV_per_Å2": 2.7}, {"assignment": "Hf–O stretch of OH on two Hf", "at": "O116", "coupling_percent": 8, "modes": 1, "harmonic_per_cm": {"r²SCAN+rVV10": 502, "rev-vdW-DF2": 490, "PBEsol": 505}, "bond_Å": {"r²SCAN+rVV10": 2.094, "rev-vdW-DF2": 2.102, "PBEsol": 2.087}, "force_constant_eV_per_Å2": 7.5}, {"assignment": "Mo–Cl stretch of Cl on Mo", "at": "Cl129", "share_percent": 63, "mixed_with": "Hf–O stretch of O on Hf and Mo (17%)", "modes": 1, "harmonic_per_cm": {"r²SCAN+rVV10": 409, "rev-vdW-DF2": 396, "PBEsol": 402}, "harmonic_with_D_per_cm": 408, "bond_Å": {"r²SCAN+rVV10": 2.27, "rev-vdW-DF2": 2.274, "PBEsol": 2.262}, "force_constant_eV_per_Å2": 13.8}, {"assignment": "skeletal bend at Mo on Cl and four O", "at": "Mo126", "share_percent": 55, "mixed_with": "skeletal bend at Hf on seven O (33%)", "coupling_percent": 6, "modes": 1, "harmonic_per_cm": {"r²SCAN+rVV10": 305, "rev-vdW-DF2": 294, "PBEsol": 291}, "harmonic_with_D_per_cm": 304, "normal_intensity_km_per_mol": {"r²SCAN+rVV10": 0.0, "rev-vdW-DF2": 0.2, "PBEsol": 0.3}}], "strongest_left_out_for_their_coupling": ["Mo–O stretch of O on three Hf and Mo", "antisymmetric Hf–O stretch of O on three Hf and Mo", "antisymmetric Hf–O stretch of OH on two Hf", "symmetric Hf–O stretch of OH on two Hf", "Hf–O stretch of O on Hf and Mo"]}, "after_the_step": {"moving_atoms": "Hf₃MoH₂O₈", "modes_given": "12 of 42", "bands": [{"assignment": "O–H stretch of OH on two Hf", "at": "O116", "modes": 1, "harmonic_per_cm": {"r²SCAN+rVV10": 3836, "rev-vdW-DF2": 3708, "PBEsol": 3733}, "with_anharmonicity_per_cm": 3649, "harmonic_with_D_per_cm": 2793, "bond_Å": {"r²SCAN+rVV10": 0.96, "rev-vdW-DF2": 0.97, "PBEsol": 0.97}, "force_constant_eV_per_Å2": 50.5}, {"assignment": "O–H stretch of hydrogen-bonded OH on three Hf", "at": "O122", "modes": 1, "harmonic_per_cm": {"r²SCAN+rVV10": 3619, "rev-vdW-DF2": 3476, "PBEsol": 3380}, "with_anharmonicity_per_cm": 3417, "harmonic_with_D_per_cm": 2634, "bond_Å": {"r²SCAN+rVV10": 0.973, "rev-vdW-DF2": 0.984, "PBEsol": 0.991}, "force_constant_eV_per_Å2": 44.6, "hydrogen_bond": "2.03 Å from H to O"}, {"assignment": "Mo–O stretch of O on Mo", "at": "O127", "modes": 1, "harmonic_per_cm": {"r²SCAN+rVV10": 1016, "rev-vdW-DF2": 983, "PBEsol": 997}, "harmonic_with_D_per_cm": 1016, "bond_Å": {"r²SCAN+rVV10": 1.684, "rev-vdW-DF2": 1.696, "PBEsol": 1.689}, "force_constant_eV_per_Å2": 49.9}, {"assignment": "bend of OH on three Hf", "at": "O122", "modes": 1, "harmonic_per_cm": {"r²SCAN+rVV10": 860, "rev-vdW-DF2": 850, "PBEsol": 882}, "harmonic_with_D_per_cm": 650, "normal_intensity_km_per_mol": {"r²SCAN+rVV10": 0.7, "rev-vdW-DF2": 0.0, "PBEsol": 0.1}}, {"assignment": "symmetric Mo–O stretch of O on Hf and Mo", "at": "O121 O128", "modes": 1, "harmonic_per_cm": {"r²SCAN+rVV10": 838, "rev-vdW-DF2": 813, "PBEsol": 824}, "harmonic_with_D_per_cm": 838, "bond_Å": {"r²SCAN+rVV10": 1.817, "rev-vdW-DF2": 1.826, "PBEsol": 1.817}, "force_constant_eV_per_Å2": 26.5}, {"assignment": "antisymmetric Mo–O stretch of O on Hf and Mo", "at": "O112 O121 O128", "share_percent": 61, "modes": 2, "harmonic_per_cm": {"r²SCAN+rVV10": 778, "rev-vdW-DF2": 759, "PBEsol": 775}, "range_per_cm": [773, 786], "harmonic_with_D_per_cm": 753, "bond_Å": {"r²SCAN+rVV10": 1.828, "rev-vdW-DF2": 1.836, "PBEsol": 1.831}, "force_constant_eV_per_Å2": 24.7}, {"assignment": "antisymmetric Mo–O stretch of O on Hf and Mo", "at": "O121 O128", "share_percent": 41, "mixed_with": "bend of OH on two Hf (34%)", "modes": 1, "harmonic_per_cm": {"r²SCAN+rVV10": 716, "rev-vdW-DF2": 700, "PBEsol": 696}, "bond_Å": {"r²SCAN+rVV10": 1.821, "rev-vdW-DF2": 1.83, "PBEsol": 1.822}, "force_constant_eV_per_Å2": 25.7}, {"assignment": "bend of OH on three Hf", "at": "O122", "share_percent": 34, "mixed_with": "antisymmetric Mo–O stretch of O on Hf and Mo (22%); motion of the slab's own bonds (16%)", "coupling_percent": 4, "modes": 1, "harmonic_per_cm": {"r²SCAN+rVV10": 648, "rev-vdW-DF2": 629, "PBEsol": 641}, "normal_intensity_km_per_mol": {"r²SCAN+rVV10": 0.7, "rev-vdW-DF2": 0.8, "PBEsol": 0.7}}, {"assignment": "Hf–O stretch of O on Hf and Mo", "at": "O121 O128", "share_percent": 54, "mixed_with": "antisymmetric Hf–O stretch of O on three Hf and Mo (17%)", "coupling_percent": 5, "modes": 2, "harmonic_per_cm": {"r²SCAN+rVV10": 533, "rev-vdW-DF2": 516, "PBEsol": 520}, "range_per_cm": [530, 540], "harmonic_with_D_per_cm": 533, "bond_Å": {"r²SCAN+rVV10": 2.089, "rev-vdW-DF2": 2.102, "PBEsol": 2.089}, "force_constant_eV_per_Å2": 6.5}, {"assignment": "Hf–O stretch of O on Hf and Mo", "at": "O112 O128", "share_percent": 50, "mixed_with": "Hf–O stretch of OH on three Hf (24%)", "coupling_percent": 6, "modes": 1, "harmonic_per_cm": {"r²SCAN+rVV10": 450, "rev-vdW-DF2": 436, "PBEsol": 442}, "harmonic_with_D_per_cm": 442, "normal_intensity_km_per_mol": {"r²SCAN+rVV10": 0.8, "rev-vdW-DF2": 0.3, "PBEsol": 0.5}, "bond_Å": {"r²SCAN+rVV10": 2.113, "rev-vdW-DF2": 2.128, "PBEsol": 2.115}, "force_constant_eV_per_Å2": 5.3}], "strongest_left_out_for_their_coupling": ["Hf–O stretch of OH on two Hf", "antisymmetric Hf–O stretch of OH on three Hf", "bend of OH on two Hf", "antisymmetric Hf–O stretch of O on three Hf and Mo", "antisymmetric Hf–O stretch of OH on two Hf", "Hf–O stretch of OH on three Hf"]}, "difference_spectrum": {"about": "r²SCAN+rVV10's harmonic spectrum of the moving groups alone, after the step less before, for a field along the normal, with Gaussian lines 20 cm⁻¹ wide at half height. These are its largest peaks above 950 cm⁻¹ that come from the bands given, each as the km/mol of one line of the same height. A band that only shifts makes a loss beside a gain, though one of the two can be too low or too weak to be listed. Gases aren't included. Nor are any groups that were held, whose intensities can change by as much or more, as an adsorbate screens or turns them.", "peaks": [{"per_cm": 3836, "mostly": "O–H stretch of OH on two Hf"}, {"per_cm": 3812, "mostly": "O–H stretch of OH on Hf"}, {"per_cm": 3670, "mostly": "O–H stretch of hydrogen-bonded OH on two Hf"}, {"per_cm": 3619, "mostly": "O–H stretch of hydrogen-bonded OH on three Hf"}, {"per_cm": 3250, "mostly": "O–H stretch of hydrogen-bonded OH on two Hf"}, {"per_cm": 1016, "mostly": "Mo–O stretch of O on Mo"}], "held_groups": "By PBEsol's forces in fields of ±0.1 V/Å, and with each bond as a local mode, the held bonds' stretches' summed normal intensity goes from 40 to 46 km/mol for 2 O–H."}, "notes_on_the_results": {"doubts": ["In the step, several of the slab's own bonds changed too. The equation doesn't show that."]}, "run_times": ["r²SCAN+rVV10 relaxation in VASP, after a rough warm-up in PBEsol, 3 runs (127 to 129 atoms): 1,325 to 6,424 s each on 32 vCPUs (AMD EPYC).", "r²SCAN+rVV10 force constants and dipole derivatives by finite differences in VASP, after a rough warm-up in PBEsol, 15 runs (127 to 129 atoms): 2,667 to 16,945 s each on 32 vCPUs (AMD EPYC, Intel Xeon).", "rev-vdW-DF2 relaxation in VASP, after a rough warm-up in PBEsol, 3 runs (127 to 129 atoms): 1,636 to 9,301 s each on 16 vCPUs (AMD EPYC).", "rev-vdW-DF2 force constants and dipole derivatives by finite differences in VASP, after a rough warm-up in PBEsol, 13 runs (127 to 129 atoms): 1,605 to 13,733 s each on 16 vCPUs (AMD EPYC, Intel Xeon).", "PBEsol relaxation in VASP, after a rough warm-up in PBEsol, 3 runs (127 to 129 atoms): 794 to 8,996 s each on 16 vCPUs (AMD EPYC).", "PBEsol force constants and dipole derivatives by finite differences in VASP, after a rough warm-up in PBEsol, 13 runs (127 to 129 atoms): 1,222 to 10,211 s each on 16 vCPUs (AMD EPYC, Intel Xeon).", "PBEsol Born charges by perturbation theory in VASP, after a rough warm-up in PBEsol, 2 runs (127 to 129 atoms): 6,568 to 13,745 s each on 16 vCPUs (AMD EPYC).", "PBEsol forces in two fields along the normal in VASP, after a rough warm-up in PBEsol, 2 runs (127 to 129 atoms): 830 to 1,963 s each on 16 vCPUs (AMD EPYC)."]}